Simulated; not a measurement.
{"formula": "V6SnSb", "space_group": "Pm-3", "property": "magnetic ground state among collinear orders", "method": {"name": "r²SCAN", "program": "dft", "known_error": "On metals of V to Ni other than oxides and halides in our tests, it told rightly whether a magnet has a net moment or is an antiferromagnet in 82 of 96, made strong magnets' net moments 14% too large on average, and gave moments to 13 of 22 that have no magnetic order. Its competing phases and elements may have used any of our builds. Put on one zero, their energies agreed within 0.13 meV per atom in nine of ten, but about one magnetic run in fifty ended in another state."}, "notes": ["The values leave out spin–orbit coupling."], "structure": {"cell": {"a": 4.92}, "sites": [["V", "6f", 0.2534, 0, 0.5], ["Sn", "1a", 0, 0, 0], ["Sb", "1b", 0.5, 0.5, 0.5]], "relaxed_in": "r²SCAN", "starting_structure": "a calculated one from the Open Quantum Materials Database"}, "values": {"magnetic_order": "none", "kind_of_order_is_decided_in_this_method": true, "net_moment_μB_per_formula_unit": 0.0}, "ground_state": {"method": "r²SCAN", "program": "dft", "energy_above_hull_meV_per_atom": 16}, "notes_on_the_results": {"notes": ["No state is clearly lower than this one, of those found from ten collinear starts."]}}